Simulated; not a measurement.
{"formula": "NbH2", "space_group": "Fm-3m", "property": "relaxed structure and formation energy", "method": {"name": "r²SCAN", "program": "dft", "known_error": "On compounds other than oxides and halides in our tests, it missed measured formation enthalpies by 0.06 eV per atom and volumes by 1.6% on average. Its competing phases and elements may have used any of our builds. Put on one zero, their energies agreed within 0.13 meV per atom in nine of ten, but about one magnetic run in fifty ended in another state."}, "notes": ["A learned potential took the relaxation's first steps, and DFT finished it. No distortion of lower symmetry was looked for, except any that an order of spins or orbitals brings, so the crystal may be unstable against one.", "The hull is built from a list of measured and predicted phases of these elements, in the same method. Most of those were relaxed by a learned potential and then loosely by DFT, which in a few left the potential's cell as it was.", "In our tests the cohesive energies of 22 transition metals missed by 0.4 eV per atom on average, and a compound carries its elements' errors in proportion.", "The states at the Fermi level are averaged over about 0.1 eV.", "The formation energy leaves out zero-point energy, which matters with so much hydrogen.", "The formation energy is relative to bcc Nb and H₂ molecules.", "Our list of phases has no other structure of this formula, so none was compared."], "values": {"formation_energy_eV_per_atom": -0.27, "energy_above_hull_meV_per_atom": 0, "cohesive_energy_eV_per_atom": 3.97, "band_gap_eV": 0.0, "states_at_fermi_level_per_eV_per_atom": 0.31, "unenhanced_sommerfeld_coefficient_mJ_per_K2_per_mol_of_atoms": 0.73, "density_g_per_cm3": 6.71, "volume_Å3_per_atom": 7.83, "magnetic_order": "none", "dimensions_of_bonding": 3, "is_polar": false, "nearest_neighbours_Å": {"Nb–H": 1.97}, "neighbours": {"Nb": "8 H at 1.97 Å and 12 Nb at 3.22 Å [NbH₈ cube]", "H": "4 Nb at 1.97 Å"}, "lowest_mixture_of_other_formulas": [{"formula": "Nb4H7", "space_group": "P-43m", "share_of_atoms": 0.917, "formation_energy_eV_per_atom": -0.26, "structure_is_from": "OQMD"}, {"formula": "H2", "share_of_atoms": 0.083}], "energy_above_that_mixture_meV_per_atom": -31}, "measured": ["Measured at an unlisted temperature: a = 4.563 Å (Wyckoff, Crystal Structures, volume 1, 1963; COD 9009022). The relaxed volume is 1.1% smaller.", "Measured: cohesive energy 4.13 eV per atom.", "Measured: volume 7.92 Å³/atom (diffraction)."], "structure": {"cell": {"a": 4.547}, "sites": [["Nb", "4a", 0, 0, 0], ["H", "8c", 0.25, 0.25, 0.25]], "relaxed_in": "r²SCAN", "before_relaxation": {"source": "a measured one from the Crystallography Open Database", "space_group": "Fm-3m", "cell": {"a": 4.563}, "sites": [["Nb", "4a", 0, 0, 0], ["H", "8c", 0.25, 0.25, 0.25]]}}, "notes_on_the_results": {"notes": ["Through its 8 H, Nb shares edges with 12 Nb.", "The relaxed crystal is itself among the listed phases, one from the Materials Project, and the Materials Project or the COD lists a sample in its space group.", "No lower state came from starting with parallel or opposed spins. The first, coarse run had moments, which died in the relaxation."]}, "run_times": {"relaxation_and_ground_state": ["r²SCAN single point, 8 runs: from 2 s (3 atoms, 11×11×11 k-mesh, light settings) to 6 s (6 atoms, 864 k-points, spin-polarised, light settings) on 4 vCPUs, summing to 33 s.", "r²SCAN relaxation, 3 runs (3 atoms, 4 steps): from 5 s (21×21×21 k-mesh) to 12 s (12×12×12 k-mesh, spin-polarised) on 4 vCPUs (AMD EPYC), summing to 24 s.", "r²SCAN single point with band energies (3 atoms, 12×12×12 k-mesh, bands at 256 k-points): 3 s on 4 vCPUs (AMD EPYC 9R45).", "Together these used 4.0 vCPU-minutes."]}}